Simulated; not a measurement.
{"formula": "Cu2ZnSiS4", "space_group": "Pmn2_1", "property": "doping limits", "method": {"name": "r²SCAN supercells of the charged native defects, at one k-point, corrected for their size, and set against HSE06's band edges", "program": "VASP 6.6.1, with our DFT code for the band edges and the permittivity, and pydefect 0.10.1 for the correction", "known_error": "Where two crystals' limits differed by 0.75 eV or more, the one with the lower value had reached the higher measured carrier density in 26 of 26 p-type pairs, mostly against three oxides, and 36 of 47 n-type ones, and in wide gaps the limits can be too hopeful by 0.7 eV or more."}, "notes": ["The limits are from vacancies of Cu, Zn, Si and S; the vacancy of a whole SiS₄ ion; interstitial Cu, Zn, Si and S; the antisites S on Cu, S on Zn, S on Si, Cu on S, Zn on S, Zn on Cu, Si on Cu, Si on Zn, Cu on Zn, Cu on Si, Zn on Si and Si on S. Net charges are in brackets, with any spin. With its electrons paired, each is taken at its usual charges, or, if it has none, at growing charges of both signs, up to one that is too great for it, and beyond 4 only as far as its ions' full charges lead. Unpaired electrons are tried where one of those states has a level for them. A listed state needn't be the defect's stable one anywhere in the gap, and at a high charge may include carriers that the host traps beside it. No molecular ion was calculated as an interstitial. The supercell has 64 atoms, and its images lie 11.5 Å apart. There, at one mean-value k-point, away from Γ, VASP relaxed 106 defect structures with PBEsol, and then, with r²SCAN, each defect's best at each charge that it held. A relaxation stops, often at its first step in the second functional, once it is predicted to gain under 4 meV more in the first or 8 meV in the second, and that gain is counted. One that runs out of steps may have up to 50 meV left. The size correction (after Kumagai and Oba) uses a static permittivity of 8.2 to 9.2 by axis.", "A limit is the Fermi level at which the first of these native defects costs nothing, and says nothing of whether a dopant dissolves or is shallow.", "Aligned by the mean electrostatic potential, HSE06's valence-band top lies 0.72 eV below r²SCAN's, and its conduction-band bottom 0.14 eV above r²SCAN's, whose gap is 1.80 eV with the supercell's settings. HSE06 can make a gap this wide too narrow, and both limits too hopeful. In our tests the limits were up to 0.7 eV too hopeful in main-group oxides and nitrides, and the gaps fell shortest in salts, while those of titanates and a tantalate were about right. The chemical potentials are bounded by the crystal's competing phases, calculated in our DFT code with r²SCAN at 0 K. Any lower form of its own formula is ignored.", "The remaining notes are on the crystal's structure and ground state.", "r²SCAN puts Cu's and Ag's filled d levels too high, so such a compound's gap is typically 0.6 to 1.1 eV too narrow, and can close."], "caution": "Some of these results are doubtful; see the notes after them.", "values": {"host_band_gap_eV": 2.67, "p_type_limit_above_valence_band_eV": 0.14, "n_type_limit_below_conduction_band_eV": 1.5, "growth_for_these_limits": "the best for each doping"}, "structure": {"cell": {"a": 7.311, "b": 6.41, "c": 6.116}, "sites": [["Cu", "4b", 0.248, 0.1717, 0], ["Zn", "2a", 0, 0.3483, 0.4908], ["Si", "2a", 0, 0.6702, 0.9897], ["S", "2a", 0, 0.3553, 0.8738], ["S", "2a", 0, 0.6804, 0.3405], ["S", "4b", 0.2371, 0.8341, 0.8712]], "relaxed_in": "r²SCAN", "starting_structure": "a measured one from the Crystallography Open Database"}, "ground_state": {"method": "r²SCAN", "program": "our DFT code", "energy_above_hull_meV_per_atom": 0, "magnetic_order": "none"}, "notes_on_the_results": {"notes": ["p-type limit: 0.14 eV, counted from the valence-band top into the gap. With the Fermi level there, Zn on Cu (+) costs nothing. By HSE06's edges that is too near the edge to tell whether p-type doping is hindered. This is in the growth that favours p-type doping most, with chemical potentials, counted from the elements at 0 K, of −0.35 eV for Cu, −1.48 eV for Zn, −1.31 eV for Si and −0.48 eV for S, in equilibrium with solid SiS₂ from the Materials Project, solid ZnS from the Materials Project and solid Cu₃SiS₄ from Alexandria. The limit depends on how stable solid Cu₃SiS₄ really is, for which only a predicted structure was used.", "In that growth, with the Fermi level at the valence-band top, the formation energies, in the order in which the donors would pin it, are −0.14 eV for Zn on Cu (+), 0.80 eV for Si on Zn (2+), 1.90 eV for Si on Cu (3+), 1.93 eV for interstitial Zn (2+), 1.00 eV for interstitial Cu (+), 2.07 eV for the S vacancy (2+), 2.45 eV for Si on Cu (2+, spin 1/2), 5.30 eV for the SiS₄ vacancy (4+), 3.13 eV for Zn on S (2+), 3.29 eV for interstitial Si (2+), 1.72 eV for Si on Zn (+, spin 1/2), 2.49 eV for Cu on S (+), 2.64 eV for S on Cu (+), 2.90 eV for the S vacancy (+, spin 1/2), 2.93 eV for interstitial Zn (+, spin 1/2), 3.56 eV for Zn on S (+, spin 1/2) and 4.40 eV for interstitial Si (+, spin 1/2). Zn on Cu (+) has 4 S at 2.34 Å, where Cu had 4 S at 2.27 to 2.30 Å.", "n-type limit: 1.50 eV, counted from the conduction-band bottom into the gap. With the Fermi level there, Cu on Zn (−) costs nothing. This is in the growth that favours n-type doping most, with chemical potentials, counted from the elements at 0 K, of −0.06 eV for Cu, −0.91 eV for Zn, −0.16 eV for Si and −1.06 eV for S, in equilibrium with solid Cu₄Si from our own calculations, solid SiS₂ from the Materials Project and solid ZnS from the Materials Project. The limit depends on how stable solid Cu₄Si really is, for which only a predicted structure was used.", "In that growth, with the Fermi level at the conduction-band bottom, the formation energies, in the order in which the acceptors would pin it, are −1.50 eV for Cu on Zn (−), −1.36 eV for the Cu vacancy (−), −2.14 eV for the Zn vacancy (2−), −1.40 eV for Zn on Si (2−), −0.94 eV for Cu on Si (3−), −0.59 eV for Cu on Si (2−, spin 1/2), 0.36 eV for the Si vacancy (4−), 0.09 eV for the Zn vacancy (−, spin 1/2), 0.50 eV for the Si vacancy (3−, spin 1/2), 0.49 eV for the S vacancy (2−), 0.72 eV for Si on S (2−), 0.66 eV for Zn on Si (−, spin 1/2), 2.16 eV for Cu on S (3−), 0.95 eV for the S vacancy (−, spin 1/2), 3.86 eV for Zn on S (4−), 3.17 eV for Zn on S (3−, spin 1/2), 2.12 eV for interstitial S (2−), 2.40 eV for Cu on S (2−, spin 1/2), 1.29 eV for Si on S (−, spin 1/2), 2.74 eV for Zn on S (2−), 1.95 eV for Cu on S (−), 2.61 eV for interstitial S (−, spin 1/2) and 3.03 eV for Zn on S (−, spin 1/2). Where a defect costs more at a greater charge, by these energies it never takes that charge with the Fermi level in the gap. Cu on Zn (−) has 4 S at 2.28 to 2.33 Å, where Zn had 4 S at 2.32 to 2.37 Å.", "Interstitial Si (4+), interstitial Si (3+), S on Cu (3+), S on Cu (2+), S on Zn (4+), S on Zn (2+), S on Zn (3+), S on Zn (+), S on Si (2+), S on Si (+), Cu on S (3+), Cu on S (2+), Zn on S (4+) and Zn on S (3+) are left out, since each doesn't hold that charge here, and takes electrons from the valence band or from distant atoms. Whether a defect holds a charge was tested only in PBEsol or r²SCAN, so a state that is left out might be held with the Fermi level between r²SCAN's band edge and HSE06's. The p-type limit lies beyond r²SCAN's own band edge, so such a state could pin the Fermi level sooner. A hole or an electron in a wide orbital that is made of a band's own states is taken to move with that band's edge from r²SCAN to HSE06. The formation energies above include that change, which is 0.72 eV for the Zn vacancy (−, spin 1/2), 0.14 eV for Cu on S (2−, spin 1/2) and 0.72 eV for Zn on Si (−, spin 1/2).", "Another form of this crystal is 2 meV per atom lower, so this one may be unstable to a distortion that this supercell can't hold."]}, "run_times": {"this_property": ["Our DFT code, r²SCAN single point (16 atoms, 36 k-points): 14 s on 4 vCPUs (AMD EPYC).", "Our DFT code, HSE06 single point with band energies (16 atoms, 36 k-points, bands at 1 k-point): 91 s on 16 vCPUs (AMD EPYC).", "Our DFT code, r²SCAN single point with band energies (16 atoms, 64 k-points, bands at 4 k-points): 20 s on 4 vCPUs (AMD EPYC).", "Our DFT code, r²SCAN DFPT Γ-point phonons, permittivity and Born charges with their ground state (16 atoms, 54 k-points, 54-point k-mesh for the density and further k-points of its own for the field's response): 68 s on 16 vCPUs (AMD EPYC).", "pydefect, finite-size charge corrections, 146 runs: 1 to 3 s each on 4 vCPUs, summing to 4.9 min.", "Its runs, timed or not, include those on the perfect crystal, and any on an element, but not those behind its hull of competing phases."]}}